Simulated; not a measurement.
{"formula": "GdSbBr6", "space_group": "C2", "property": "orbital make-up of the electronic states", "method": {"name": "r²SCAN+rVV10, with Löwdin's projections of the states", "program": "our DFT code", "known_error": "In our tests on 61 crystals, our DFT code and VASP agreed within 0.05 eV on a centre and 1 point on a share nine times in ten, but another choice of orbitals often changes a share by 10 to 60% of itself, and typically moves a centre by 0.1 eV, or by 0.3 for an early metal's d and 0.7 for a metal's p."}, "notes": ["Our DFT code projects the states on free atoms' orbitals, made orthogonal by Löwdin's method, and our own script averages over energy, so counts and shares are approximate.", "A shell's centre is the mean energy of the middle 80% of its filled states, over all its element's atoms, and its marks are the means around their 10% and 90% points. Its count includes its share of the bonds, so a formally empty shell has one too.", "r²SCAN puts Gd's filled 4f states about 3 eV too high, and its empty ones too low.", "Energies are from the valence-band top, and states are counted down to −12 eV, or −17 for Gd 5d, Sb 5s, Sb 5p and Br 4p. A shell may have gaps between its marks, so its centre is a mean and needn't be a level. Weight in a distant band can pull a mark far out, and the centre too.", "The shares of the highest filled and the lowest empty state are means over any states that are degenerate with them. Those within 0.3 eV can differ, since a flatter band nearby can outweigh that state.", "The rest of the states lies in shells that aren't named, such as most elements' outer s, or in no orbital, as between the atoms. Most metals' empty p shells aren't projected on, so their neighbours' counts and shares take in part of that weight.", "The d shell of Gd is wide enough to take in part of the neighbours' states, so its weight in the filled states can be too high.", "These states are calculated without spin–orbit coupling, which would split Br 4p, Gd 4f and Sb 5p.", "The remaining notes are on the crystal's structure and ground state.", "The gap of a halide in r²SCAN+rVV10 is typically 25 to 35% too narrow, by our tests.", "With spin–orbit coupling a gap in r²SCAN+rVV10 is usually too narrow, so it needn't be nearer the real one than the gap without.", "r²SCAN+rVV10 can choose the wrong magnetic order, or give one to a crystal that really has none."], "caution": "The crystal's structure or ground state is in some doubt; see the notes after the results.", "values": {"filled_shells": {"Gd 5d": {"electrons_per_atom": 1.7, "centre_eV": null, "lower_mark_eV": null, "upper_mark_eV": -1.2}, "Gd 4f": {"electrons_per_atom": 7.1, "centre_eV": -4.37, "lower_mark_eV": -4.4, "upper_mark_eV": -4.3}, "Sb 5s": {"electrons_per_atom": 2.0, "centre_eV": -7.42, "lower_mark_eV": -11.1, "upper_mark_eV": -0.2}, "Sb 5p": {"electrons_per_atom": 2.1, "centre_eV": null, "lower_mark_eV": null, "upper_mark_eV": -3.1}, "Br 4p": {"electrons_per_atom": 5.3, "centre_eV": -1.97, "lower_mark_eV": -3.6, "upper_mark_eV": -0.9}}, "shares_within_0.3_eV_of_the_valence_band_top_percent": {"Br 4p": 75, "Sb 5s": 19, "Gd 5d": 4, "Gd 4f": 1, "the rest": 1}, "shares_within_0.3_eV_of_the_conduction_band_bottom_percent": {"Gd 4f": 97, "Br 4p": 1, "Sb 5p": 1, "the rest": 1}, "shares_of_the_highest_filled_state_percent": {"Br 4p": 76, "Sb 5s": 19, "Gd 5d": 4, "the rest": 1}, "shares_of_the_lowest_empty_state_percent": {"Gd 4f": 96, "Sb 5p": 2, "Br 4p": 1, "the rest": 1}, "other_spins_edge_below_the_valence_band_top_eV": 0.01, "other_spins_edge_above_the_conduction_band_bottom_eV": 0.54, "top_and_bottom_have_opposite_spins": true}, "structure": {"cell": {"a": 7.097, "b": 12.269, "c": 6.752, "beta": 110.35}, "sites": [["Gd", "2a", 0, 0, 0], ["Sb", "2a", 0, 0.3328, 0], ["Br", "4c", 0.2366, 0.1672, 0.2562], ["Br", "4c", 0.2444, 0.3376, 0.7501], ["Br", "4c", 0.2471, 0.9944, 0.7495]], "relaxed_in": "r²SCAN+rVV10", "starting_structure": "a calculated one from the Open Quantum Materials Database"}, "ground_state": {"method": "r²SCAN+rVV10", "program": "our DFT code", "energy_above_hull_meV_per_atom": 23, "magnetic_order": "ferromagnetic", "kind_of_order_is_decided_in_this_method": false}, "notes_on_the_results": {"notes": ["Part of Gd 5d lies far down, among the s bands, which pull its lower mark down to −14.2 eV, and can pull its centre too, which comes out at −3.66 eV, so neither is given as a value.", "Part of Sb 5p lies far down, among the s bands, which pull its lower mark down to −12.4 eV, and can pull its centre too, which comes out at −4.40 eV, so neither is given as a value.", "The remaining notes are on the crystal's structure and ground state.", "The magnetic order is undecided, since the lowest states are too close to rank with confidence."]}, "run_times": {"this_property": ["Our DFT code, r²SCAN+rVV10 single point with density of states (8 atoms, 100 k-points, 900-point k-mesh for the density of states, spin-polarised): 2.0 min on 16 vCPUs (Intel Xeon)."]}}